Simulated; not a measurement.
{"material": "amorphous Si₄₀B₃₄Al₂₆ oxide", "family": "silicate glasses and oxynitrides", "design": {"base": "Si", "second": "B", "second_percent": 34, "third": "Al", "third_percent": 26, "fourth": null, "fourth_percent": 0, "nitrogen": 0}, "nominal_atomic_percent": {"Al": 9.63, "B": 12.59, "O": 62.96, "Si": 14.81}, "method": "One cell of this glass, which learned potentials quenched from the melt and DFT then relaxed. One cell's values scatter about the glass's. Springs kept the hot anions from pairing. So fast a quench leaves more disorder than a real glass has, and the composition may really crystallise or unmix. VASP then calculated the cells in r²SCAN+rVV10 at one k-point, without spin. A cell counts as relaxed if no force is over 0.15 eV/Å. A learned potential proposes how the ions follow a strain or a field, and directions in which it slides are pinned. That can leave one cell's modulus a fifth too high. The moduli are Voigt's averages, an upper bound. Neighbours are counted within 1.32 times the cation's usual distance to its three nearest anions, and their means are over the cations. The mean bond length averages each kind of bond's median. The formation energy is from the elements' crystals and molecules, whose runs had their own cutoff and k-meshes, with no correction. The electrons' responses are plain r²SCAN's. The spectrum is of independent electrons on a finer mesh, with the empty bands raised by HSE06's shift. Tauc's line is fitted where α is 30,000 to 200,000 per cm, and no gap is given where it ends well below the cells' lowest transitions. The index is at 633 nm, from ε∞ in a finite field, with that spectrum's dispersion.", "check_against_measurements": {"summary": "Against measurements on dense films and bulk glasses of oxides and oxynitrides, this method's mean error, and its root-mean-square error in a change, were: density 1% low and 5% (45 cases); Young's modulus 18% low and 21% (29 cases); index 1% high and 3% (34 cases); dielectric constant κ 3% low and 37% (76 cases); Tauc gap 13% low and 23% (31 cases, and 1 with no value). Over amorphous materials of all sorts, they were 1% high and 2% for 50 bond lengths, and 1% high and 13% for 53 coordination numbers. No formation energy or thermal conductivity was compared.", "properties": {"density": {"bar": "met", "least_change_taken_as_resolved": "12%"}, "Young's modulus": {"bar": "missed, with an error in a change of 21% (23% among films), against a bar of 11% and 64% for predicting no change", "least_change_taken_as_resolved": "26%"}, "refractive index": {"bar": "missed, with an error in a change of 4.1% among films, against a bar of 3.5% and 19% for predicting no change", "least_change_taken_as_resolved": "7%"}, "dielectric constant κ": {"bar": "missed, with an error in a change of 37% (45% among films), against a bar of 15% and 90% for predicting no change", "least_change_taken_as_resolved": "57%"}, "Tauc gap": {"bar": "missed, with an error in a change of 23%, against a bar of 9% and 39% for predicting no change", "least_change_taken_as_resolved": "26%"}, "mean bond length": {"bar": "missed, with an error in a change of 2.7% among films, against a bar of 2% and 22% for predicting no change", "least_change_taken_as_resolved": "4%"}, "mean coordination number": {"bar": "missed, with an error in a change of 13% (15% among films), against a bar of 10% and 69% for predicting no change", "least_change_taken_as_resolved": "17%"}}}, "atoms_in_the_cell": {"Al": 10, "B": 12, "O": 61, "Si": 14}, "density_g_per_cm3": 2.048, "youngs_modulus_gpa": 47.042, "mean_coordination": 3.778, "mean_bond_length_angstrom": 1.596, "formation_energy_ev_per_atom": -2.832, "static_dielectric_constant": 3.938, "refractive_index": 1.454, "tauc_gap_ev": 6.881, "bulk_modulus_gpa": 27.251, "shear_modulus_gpa": 19.402, "electronic_dielectric_constant": 2.092, "hse06_gap_between_levels_at_gamma_ev": 6.416, "failures": [], "structure_from_the_learned_potential": {"cubic_cell_side_angstrom": 11.311, "positions_angstrom": {"Al": [[1.055, 4.565, 8.837], [11.227, 5.173, 0.725], [3.462, 3.824, 4.38], [8.488, 10.346, 10.587], [9.174, 4.197, 4.942], [7.148, 7.798, 4.283], [8.135, 3.19, 9.85], [4.588, 6.737, 10.622], [8.881, 2.956, 1.708], [10.059, 1.724, 5.731]], "B": [[0.38, 9.488, 3.719], [2.513, 1.72, 2.741], [8.693, 1.207, 8.286], [3.013, 4.608, 10.532], [2.974, 10.859, 10.134], [10.777, 3.23, 10.765], [9.325, 10.062, 8.244], [0.626, 0.585, 3.873], [9.357, 0.37, 0.99], [2.485, 8.811, 11.052], [7.068, 1.44, 0.214], [4.861, 1.263, 3.835]], "O": [[10.001, 6.608, 8.46], [2.953, 3.287, 10.733], [8.661, 6.995, 10.713], [6.18, 6.636, 5.168], [7.395, 2.604, 2.623], [5.216, 10.031, 1.145], [7.995, 0.436, 0.437], [9.188, 9.037, 9.222], [0.461, 5.384, 7.134], [10.204, 3.715, 0.754], [4.694, 4.381, 5.412], [10.518, 9.476, 4.411], [2.665, 1.68, 1.415], [3.618, 4.403, 2.77], [3.524, 9.322, 3.003], [10.33, 6.355, 1.603], [6.538, 4.916, 7.205], [5.023, 0.053, 3.341], [10.717, 7.688, 6.206], [9.721, 1.35, 1.795], [9.818, 2.89, 9.826], [11.112, 0.71, 4.91], [9.523, 1.396, 7.286], [2.51, 5.264, 9.483], [9.849, 10.553, 0.413], [0.53, 2.295, 11.012], [1.203, 3.188, 7.746], [9.369, 4.426, 3.183], [3.647, 1.99, 3.668], [5.828, 1.884, 4.599], [10.75, 3.39, 5.647], [1.084, 8.358, 3.419], [8.247, 6.906, 3.244], [7.435, 7.131, 8.399], [7.346, 4.911, 9.824], [5.062, 6.116, 9.07], [1.473, 4.991, 1.371], [1.346, 1.667, 3.403], [8.623, 2.35, 4.907], [8.232, 8.578, 5.421], [7.665, 1.954, 8.728], [5.834, 1.009, 11.229], [0.079, 4.634, 10.298], [3.729, 5.373, 0.216], [0.908, 10.684, 3.303], [6.115, 6.749, 0.142], [6.156, 8.949, 3.424], [9.296, 5.491, 6.087], [9.732, 9.952, 6.996], [7.996, 5.196, 1.207], [7.208, 4.215, 4.797], [4.314, 10.598, 10.015], [3.07, 6.89, 2.344], [2.545, 0.825, 10.233], [6.83, 9.887, 10.394], [7.591, 2.713, 0.162], [3.488, 8.002, 10.722], [2.08, 9.839, 10.217], [1.847, 8.759, 0.955], [8.896, 11.205, 8.929], [1.961, 3.976, 5.222]], "Si": [[7.473, 5.996, 11.231], [10.39, 6.295, 6.908], [6.5, 5.796, 8.527], [9.748, 8.896, 5.689], [7.176, 2.656, 4.174], [9.023, 5.855, 2.378], [5.04, 9.834, 2.741], [2.949, 5.406, 1.757], [8.817, 7.422, 9.171], [0.856, 3.878, 6.337], [2.083, 2.005, 11.201], [5.569, 10.673, 11.015], [2.379, 8.348, 2.423], [6.067, 5.136, 5.635]]}}, "structure_relaxed_by_dft": {"cubic_cell_side_angstrom": 11.277, "positions_angstrom": {"Al": [[1.057, 4.589, 8.798], [11.208, 5.146, 0.736], [3.464, 3.774, 4.357], [8.496, 10.315, 10.561], [9.147, 4.167, 4.938], [7.103, 7.751, 4.278], [8.086, 3.212, 9.825], [4.57, 6.748, 10.61], [8.884, 2.94, 1.733], [10.036, 1.711, 5.726]], "B": [[0.336, 9.458, 3.696], [2.492, 1.697, 2.69], [8.654, 1.234, 8.275], [3.016, 4.613, 10.494], [2.99, 10.847, 10.087], [10.747, 3.24, 10.703], [9.29, 10.056, 8.209], [0.601, 0.588, 3.831], [9.377, 0.354, 1.013], [2.458, 8.799, 11.057], [7.067, 1.427, 0.224], [4.849, 1.232, 3.808]], "O": [[9.983, 6.587, 8.44], [2.967, 3.295, 10.704], [8.634, 6.999, 10.691], [6.145, 6.592, 5.168], [7.374, 2.58, 2.613], [5.165, 9.968, 1.117], [8.006, 0.428, 0.45], [9.176, 9.022, 9.18], [0.466, 5.386, 7.091], [10.182, 3.692, 0.747], [4.679, 4.322, 5.409], [10.426, 9.461, 4.366], [2.652, 1.629, 1.366], [3.654, 4.358, 2.753], [3.484, 9.3, 2.992], [10.316, 6.33, 1.614], [6.516, 4.884, 7.208], [5.044, 0.028, 3.313], [10.655, 7.689, 6.178], [9.723, 1.335, 1.834], [9.772, 2.937, 9.761], [11.094, 0.707, 4.905], [9.498, 1.441, 7.29], [2.518, 5.27, 9.44], [9.868, 10.506, 0.418], [0.537, 2.295, 10.92], [1.209, 3.2, 7.725], [9.349, 4.382, 3.171], [3.629, 1.949, 3.628], [5.798, 1.865, 4.584], [10.72, 3.38, 5.627], [1.054, 8.319, 3.45], [8.231, 6.862, 3.273], [7.428, 7.12, 8.361], [7.311, 4.926, 9.812], [5.046, 6.148, 9.054], [1.484, 4.939, 1.386], [1.32, 1.668, 3.349], [8.602, 2.31, 4.892], [8.154, 8.573, 5.411], [7.612, 1.969, 8.714], [5.837, 0.978, 11.199], [0.09, 4.654, 10.268], [3.719, 5.384, 0.224], [0.861, 10.65, 3.247], [6.089, 6.762, 0.174], [6.113, 8.867, 3.382], [9.258, 5.472, 6.068], [9.672, 9.957, 6.953], [7.975, 5.191, 1.212], [7.196, 4.176, 4.806], [4.323, 10.55, 9.947], [3.056, 6.85, 2.386], [2.587, 0.862, 10.117], [6.843, 9.834, 10.371], [7.582, 2.704, 0.169], [3.469, 8.007, 10.707], [2.062, 9.865, 10.266], [1.788, 8.676, 0.976], [8.862, 11.19, 8.911], [1.96, 3.964, 5.181]], "Si": [[7.444, 6.005, 11.217], [10.353, 6.288, 6.879], [6.476, 5.798, 8.508], [9.675, 8.89, 5.658], [7.156, 2.622, 4.168], [9.006, 5.828, 2.386], [5.007, 9.78, 2.715], [2.957, 5.374, 1.766], [8.804, 7.411, 9.147], [0.862, 3.873, 6.306], [2.091, 2.0, 11.12], [5.563, 10.611, 10.968], [2.343, 8.301, 2.448], [6.046, 5.091, 5.635]]}}, "run_times": ["melt and quench on the learned potential PET-MAD-S 1.6 (with VASP's single points, to correct its pressure), 5 runs (97 to 100 atoms): 6,569 to 6,864 s each on 4 vCPUs (AMD EPYC).", "r²SCAN+rVV10 relaxation in VASP, 6 runs (97 to 100 atoms): 281 to 772 s each on 16 vCPUs (AMD EPYC, Intel Xeon).", "r²SCAN response to a field in VASP, 4 runs (97 to 100 atoms): 656 to 1,425 s each on 16 vCPUs (AMD EPYC, Intel Xeon).", "r²SCAN response to a field in VASP (again, by damped steps, as the Born charges had missed their sum rule), 2 runs (100 atoms): 1,183 to 1,751 s each on 16 vCPUs (AMD EPYC, Intel Xeon).", "r²SCAN+rVV10 force constants in VASP, 4 runs (97 to 100 atoms): 371 to 687 s each on 16 vCPUs (AMD EPYC, Intel Xeon).", "r²SCAN+rVV10 elastic constants in VASP, 6 runs (97 to 100 atoms): 730 to 1,445 s each on 16 vCPUs (AMD EPYC, Intel Xeon).", "HSE06 levels in VASP, 4 runs (97 to 100 atoms): 121 to 196 s each on 16 vCPUs (AMD EPYC, Intel Xeon).", "r²SCAN optical spectrum in VASP, 4 runs (97 to 100 atoms): 513 to 1,190 s each on 16 vCPUs (AMD EPYC).", "melt and quench on the learned potential PET-MAD-S 1.6 (97 atoms): 5,557 s on 4 vCPUs (AMD EPYC)."]}